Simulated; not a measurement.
{"formula": "C8H40N4O16P4", "space_group": "P2_1/c", "property": "band gap under pressure", "method": {"name": "r²SCAN+rVV10, from cells of slightly less and more volume with the shape and atoms relaxed, at 0 K", "program": "dft", "known_error": "In our tests of r²SCAN on nine mostly stiff crystals without moments, the gap's dE/d ln V was on average 1.0 eV from the measured one and its dE/dP 7 meV per GPa, though a soft crystal's error per GPa can be many times that."}, "notes": ["Its molecules, chains or layers are only weakly bound to one another, so the modulus, and any slope per GPa, is rough.", "The remaining notes are on the crystal's structure and ground state.", "The gap in r²SCAN+rVV10 is typically 20 to 30% too narrow, by our tests."], "values": {"gap_slope_with_pressure_meV_per_GPa": 209, "gap_slope_with_log_volume_eV": -4.51, "least_direct_gap_slope_with_log_volume_eV": -4.88, "hydrostatic_bulk_modulus_GPa": 21.5}, "structure": {"cell": {"a": 6.754, "b": 9.06, "c": 9.445, "beta": 92.67}, "sites": [["C", "4e", 0.2064, 0.1433, 0.7468], ["C", "4e", 0.273, 0.1118, 0.355], ["H", "2a", 0, 0, 0], ["H", "2b", 0.5, 0, 0], ["H", "4e", 0.0499, 0.1484, 0.7689], ["H", "4e", 0.1216, 0.1115, 0.3903], ["H", "4e", 0.1907, 0.157, 0.1472], ["H", "4e", 0.2269, 0.079, 0.6513], ["H", "4e", 0.2607, 0.7048, 0.1865], ["H", "4e", 0.29, 0.0939, 0.8355], ["H", "4e", 0.3194, 0.0002, 0.3294], ["H", "4e", 0.3737, 0.1584, 0.4365], ["H", "4e", 0.4252, 0.2091, 0.1929], ["P", "4e", 0.2449, 0.6803, 0.4806], ["O", "4e", 0.0328, 0.6193, 0.4524], ["O", "4e", 0.231, 0.6827, 0.0829], ["O", "4e", 0.3313, 0.7336, 0.3448], ["O", "4e", 0.3716, 0.5623, 0.5593], ["N", "4e", 0.2801, 0.2048, 0.2262]], "relaxed_in": "r²SCAN+rVV10", "starting_structure": "a calculated one from the Materials Project"}, "ground_state": {"method": "r²SCAN+rVV10", "program": "dft", "energy_above_hull_meV_per_atom": 60, "band_gap_eV": 6.53, "magnetic_order": "none"}, "notes_on_the_results": {"notes": ["With 2% less and more volume (steps of 0.02 in ln V), and the shape and atoms relaxed, the pressure changes by +0.46 and −0.40 GPa, which is a bulk modulus of 21.5 GPa. Each 1% of volume changes a by 0.29%, b by 0.43% and c by 0.27%, and the angles too.", "The r²SCAN+rVV10 gap changes by +91 meV when squeezed and by −89 meV when stretched, so dE/d ln V is −4.51 eV and dE/dP is 209.3 meV per GPa.", "The least direct gap changes by +98 meV when squeezed and by −97 meV when stretched, so its dE/d ln V is −4.88 eV and its dE/dP is 226.5 meV per GPa."]}, "run_times": {"this_property": ["r²SCAN+rVV10 relaxation in a fixed cell, 9 runs (72 atoms, 72 k-points): from 33 s (1 step) to 2.1 min (9 steps) on 16 vCPUs, summing to 9.5 min.", "r²SCAN+rVV10 single point with band energies, 3 runs (72 atoms, 16 k-points, bands at 49 k-points): 33 to 46 s each on 16 vCPUs (Intel Xeon), summing to 2.0 min.", "Together these used 3.1 vCPU-hours."]}}